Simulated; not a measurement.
{"step": "CNH2* → CNH* + H*", "face": "MnP-type RhSi(011)", "about": "Part of a network of reactions for the thermal atomic layer deposition of RhSi on itself. The slab was cut from the crystal at rev-vdW-DF2's lattice (a = 5.570, b = 3.107, c = 6.393 Å), and is 7.0 Å thick, with its lowest 50% of atoms held and Si outermost. In rev-vdW-DF2 it had the lowest surface energy of 38 endings of 9 low-index faces that aren't polar, each in its smallest cell, at chemical potentials midway between those of the film's equilibria with its two neighbouring solids. In rev-vdW-DF2's tests of this slab with Cl, CO and an adatom, a finer k-mesh than the energies' moved an energy of adsorption by up to 0.02 eV (1.2%), and more held layers by 0.05 eV (3.8%), where the percentages are of those energies' mean size. The film is taken to be this form of the crystal, though it may grow in another, or be amorphous.", "method": "Plane-wave PAW DFT in our DFT code. rev-vdW-DF2 made the structures and vibrations, from starts that learned potentials proposed, and r²SCAN+rVV10, optB88-vdW and RPBE are single points on those structures. optB88-vdW is close kin to rev-vdW-DF2, so their agreement shows little, and RPBE has no dispersion, so it binds large fragments too weakly. A star marks what is adsorbed. Each fragment is alone in its cell on a clean face, where a film that grows is crowded and rough. Energies are electronic, with no zero-point energy unless they say so. The slab is Rh48Si48, with its lowest 48 atoms held, in a cell of 1.58 nm² by 22.5 Å, with a dipole correction. Its k-mesh is 2×2 shifted for structures and 2×2 shifted for energies, which are extrapolated from a Gaussian smearing of 0.2 eV. Each energy had a search for lower electronic states. rev-vdW-DF2's also tested for a magnet, and the other methods have spin only where it found one. Wavenumbers are with the slab held still, so by the reduced mass the stretch of a bond to one of its atoms is too low, by up to about half where that atom is much the lighter. Reactants and products are each at their lowest found, and apart, from runs that aren't among those timed here. Atoms count as bonded within 1.22 times the sum of their covalent radii plus 0.1 Å, and hollows of different stacking aren't told apart.", "search": "The learned potential PET-MAD began 18 scans and 40 guesses with the bonds half made, and refined the lowest, which it also tried at 24 other places. Another learned potential climbed from 32 copies of the lowest tops. DFT tried 2 of the lowest paths, and a lower one may exist. Moves between sites and conformers are taken to be faster than the step. One calculator jumped between all these structures, which is the likely cause of any warning on its trajectory's energy.", "known_errors": ["Against 15 barriers of small molecules on Ru, Rh, Ir and NiAl, derived from measurements (three are those of functionals that match molecular beams, one of them RPBE), the mean absolute error was 0.41 eV (46% of the mean size) in rev-vdW-DF2, 0.50 (55%) in r²SCAN+rVV10, 0.35 (39%) in optB88-vdW and 0.16 (18%) in RPBE. On average rev-vdW-DF2 put the 7 from the gas 0.56 eV (77%) too low, the 5 splittings on the surface 0.29 eV (31%) too low and the 3 recombinations 0.28 eV (22%) too high. In rev-vdW-DF2, 29 differences between them of over 0.2 eV (0.87 on average) were 58% off, and 86% had the right sign. So rev-vdW-DF2 missed our pass mark (0.2 eV and 25%, with differences under 50% off and 85% right in sign). RPBE met it. Trends between faces are barely tested. No measured case had a halogen, a precursor or a large ligand, or was on Mo or a silicide.", "A random 162 steps were searched again on PET-MAD alone, about three times as hard and from another seed. In rev-vdW-DF2 its top was over 0.1 eV lower (about 14% of a typical barrier) in 24, and that much higher in 11. Only 10 of the lower ones were converged saddles that lead to the products, and those were at most 0.5 eV lower.", "As a test of the program alone, VASP made r²SCAN+rVV10 single points on the same structures for 1099 steps of smaller fragments without spin. Its barriers differed from our DFT code's by a mean 0.004 eV (0.6% of their mean size), and by at most 0.03."], "outcome": "The top is a saddle that was converged on DFT's forces, with a negative curvature along its mode. DFT relaxations from its two sides gave the structures before and after it. Those could stop at 0.05 eV/Å, so either may be a shelf and no true minimum.", "top_above_the_reactants_eV": {"rev-vdW-DF2": 1.04, "r²SCAN+rVV10": 1.12, "optB88-vdW": 1.07, "RPBE": 1.16, "range": "0.12 eV, 11% of their mean size (0.08 eV without RPBE)"}, "reaction_energy_eV": {"rev-vdW-DF2": -0.05, "r²SCAN+rVV10": 0.01, "optB88-vdW": -0.11, "RPBE": 0.01, "range": "0.12 eV, of values near zero (0.12 eV without RPBE)", "signs": "too near zero to tell"}, "rates": {"about": "By transition-state theory, at kT/h over the highest in free energy of the top and the two sides, with no tunnelling, diffusion or count of equivalent paths. Where two fragments meet, a constant is per site, and is to be multiplied by both coverages. The adsorbate's atoms vibrate harmonically on a rigid slab, with imaginary modes and those under 50 cm⁻¹ raised to that, which understates the entropy of what is loosely bound.", "°C": [200, 300, 400], "forward": {"rev-vdW-DF2_zero_point_change_to_the_top_eV": -0.23, "rev-vdW-DF2_prefactor_over_the_top_at_300_°C_per_s": "3.9e+12", "log10_rate_constant_per_s": {"rev-vdW-DF2": [3.9, 5.5, 6.6], "r²SCAN+rVV10": [3.0, 4.8, 6.0], "optB88-vdW": [3.6, 5.2, 6.3], "RPBE": [2.6, 4.4, 5.7], "range": [1.3, 1.1, 0.9], "range_without_RPBE": [0.9, 0.7, 0.6]}}, "backward": {"rev-vdW-DF2_zero_point_change_to_the_top_eV": -0.1, "rev-vdW-DF2_prefactor_over_the_top_at_300_°C_per_s": "1.3e+13", "log10_rate_constant_per_s": {"rev-vdW-DF2": [2.5, 4.4, 5.8], "r²SCAN+rVV10": [2.3, 4.3, 5.6], "optB88-vdW": [1.5, 3.6, 5.0], "RPBE": [1.9, 3.9, 5.3], "range": [1.0, 0.8, 0.8], "range_without_RPBE": [1.0, 0.8, 0.8]}}}, "in_rev-vdW-DF2": {"apart": {"CNH2*": "C to 1 Rh and 1 Si", "CNH*": "C to 2 Rh and 1 Si; N to 1 Si", "H*": "H to 1 Si"}, "along_the_path": {"before": {"eV_against_the_top_on_the_structures_mesh": -0.99, "parting_N2–H3_Å": 1.02, "bonded": "C to 1 Rh and 1 Si"}, "top": {"eV_against_the_top_on_the_structures_mesh": 0.0, "parting_N2–H3_Å": 1.52, "bonded": "C to 1 Rh and 1 Si; H to 1 Rh"}, "after": {"eV_against_the_top_on_the_structures_mesh": -0.43, "parting_N2–H3_Å": 2.72, "bonded": "C to 1 Rh and 1 Si; H to 1 Rh"}}, "at_the_top": {"bonds_to_the_slab_Å": {"C1–Si(s)": [1.85], "C1–Rh(s)": [2.06], "H3–Rh(s)": [1.73]}, "own_bonds_Å": {"C1–N2": 1.27, "N2–H4": 1.03}, "bader_charge_e": -0.64, "bader_charges_e": {"C1": -0.06, "N2": -1.13, "H3": 0.16, "H4": 0.38}, "work_function_eV": {"clean": 4.84, "with_it": 4.61}, "d_band_centre_of_the_bonded_atoms_when_clean_eV": -2.06, "largest_move_of_a_slab_atom_Å": 0.23, "wavenumbers_cm-1": "917i 149 302 403 443 482 597 674 1021 1059 1587 3284", "structure_Å": "C1 0.00 0.00 1.17; N2 0.82 -0.63 1.91; H3 1.58 -1.54 0.95; H4 1.25 -0.14 2.71; Rh(s) -0.67 -0.96 -0.53; Si(s) -0.52 1.49 0.21; Rh(s) 1.94 -1.95 -0.69"}}, "run_times": ["a search for a fragment's poses with the learned potential PET-MAD (100 atoms): 302 s on 16 vCPUs (Intel Xeon).", "a search for a step's saddles with the learned potential PET-MAD (100 atoms): 443 s on 16 vCPUs (AMD EPYC).", "rev-vdW-DF2 search for a saddle and its ends in our DFT code, with the learned potential PET-MAD choosing the steps (100 atoms): 2,103 s on 16 vCPUs (Intel Xeon).", "rev-vdW-DF2 relaxation of a slab in our DFT code (96 atoms): 34 s on 16 vCPUs (AMD EPYC).", "rev-vdW-DF2 single point on a slab in our DFT code, with a search for lower electronic states, 3 runs (96 to 100 atoms): 20 to 378 s each on 16 vCPUs (AMD EPYC, Intel Xeon).", "r²SCAN+rVV10 single point on a slab in our DFT code, with a search for lower electronic states, 2 runs (96 to 100 atoms): 98 to 127 s each on 16 vCPUs (AMD EPYC).", "optB88-vdW single point on a slab in our DFT code, with a search for lower electronic states, 2 runs (96 to 100 atoms): 34 to 72 s each on 16 vCPUs (AMD EPYC, Intel Xeon).", "RPBE single point on a slab in our DFT code, with a search for lower electronic states, 2 runs (96 to 100 atoms): 19 to 26 s each on 16 vCPUs (AMD EPYC).", "searches for saddles and their ends with a learned potential, and not DFT (100 atoms): 20 s on one shared H100.", "rev-vdW-DF2 force constants of an adsorbate by finite differences in our DFT code (100 atoms): 1,047 s on 16 vCPUs (Intel Xeon)."]}